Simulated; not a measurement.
{"formula": "Y2Pd3Al", "space_group": "P6_3/mmc", "property": "relaxed structure and formation energy", "method": {"name": "r²SCAN", "program": "dft", "known_error": "On alloys and other crystals with few anions or none in our tests, it missed measured formation enthalpies by 0.05 eV per atom and volumes by 1.5% on average. Its competing phases and elements may have used any of our builds. Put on one zero, their energies agreed within 0.13 meV per atom in nine of ten, but about one magnetic run in fifty ended in another state."}, "notes": ["A learned potential took the relaxation's first steps, and DFT finished it. No distortion of lower symmetry was looked for, except any that an order of spins or orbitals brings, so the crystal may be unstable against one.", "The hull is built from a list of measured and predicted phases of these elements, in the same method. Most of those were relaxed by a learned potential and then loosely by DFT, which in a few left the potential's cell as it was.", "In our tests the cohesive energies of 22 transition metals missed by 0.4 eV per atom on average, and a compound carries its elements' errors in proportion.", "The states at the Fermi level are averaged over about 0.1 eV.", "The formation energy is relative to hcp Y (ferromagnetic in r²SCAN, unlike the real metal; the moments lower that metal by about 40 meV per Y atom), fcc Pd (ferromagnetic in r²SCAN, unlike the real metal; the moments lower that metal by about 10 meV per Pd atom) and fcc Al.", "Our list of phases has no other structure of this formula, so none was compared."], "structure": {"cell": {"a": 5.583, "c": 8.309}, "sites": [["Y", "4f", "1/3", "2/3", 0.0566], ["Pd", "6h", 0.8326, 0.6652, 0.25], ["Al", "2a", 0, 0, 0]], "relaxed_in": "r²SCAN", "before_relaxation": {"source": "a calculated one from the Alexandria database", "space_group": "P6_3/mmc", "cell": {"a": 5.604, "c": 8.414}, "sites": [["Y", "4f", "1/3", "2/3", 0.0552], ["Pd", "6h", 0.8327, 0.6654, 0.25], ["Al", "2a", 0, 0, 0]]}}, "values": {"formation_energy_eV_per_atom": -0.899, "energy_above_hull_meV_per_atom": 49, "cohesive_energy_eV_per_atom": 4.92, "band_gap_eV": 0.0, "states_at_fermi_level_per_eV_per_atom": 0.58, "unenhanced_sommerfeld_coefficient_mJ_per_K2_per_mol_of_atoms": 1.38, "density_g_per_cm3": 7.76, "volume_Å3_per_atom": 18.69, "magnetic_order": "none", "dimensions_of_bonding": 3, "is_polar": false, "nearest_neighbours_Å": {"Pd–Al": 2.63, "Y–Pd": 3.01}, "neighbours": {"Y": "9 Pd (3 at 3.01 and 6 at 3.22 Å), 4 Y (1 at 3.21 and 3 at 3.36 Å) and 3 Al at 3.26 Å", "Pd": "2 Al at 2.63 Å, 4 Pd (2 at 2.78 and 2 at 2.80 Å) and 6 Y (2 at 3.01 and 4 at 3.22 Å) [icosahedron]", "Al": "6 Pd at 2.63 Å and 6 Y at 3.26 Å [icosahedron]"}, "lowest_mixture_of_other_formulas": [{"formula": "YPd2Al", "space_group": "P6_3/mmc", "share_of_atoms": 0.667, "formation_energy_eV_per_atom": -0.962, "structure_is_from": "the Materials Project"}, {"formula": "YPd", "space_group": "Cmcm", "share_of_atoms": 0.333, "formation_energy_eV_per_atom": -0.921, "structure_is_from": "the Materials Project"}], "energy_above_that_mixture_meV_per_atom": 49}, "notes_on_the_results": {"notes": ["No lower state came from starting with parallel or opposed spins."]}, "run_times": {"relaxation_and_ground_state": ["The learned potential PET-MAD, first guess at the structure, which DFT may not use (12 atoms): 22 s on 4 vCPUs (AMD EPYC).", "r²SCAN single point, 10 runs (12 atoms): from 11 s (245 k-points, light settings) to 37 s (245 k-points, spin-polarised, light settings) on 4 vCPUs (AMD EPYC), summing to 3.2 min.", "r²SCAN single point, 2 runs (24 atoms, 120 k-points, spin-polarised, light settings): 22 to 29 s each on 16 vCPUs (AMD EPYC).", "r²SCAN relaxation (12 atoms, 245 k-points, 5 steps): 8 s on 16 vCPUs (AMD EPYC).", "r²SCAN single point with band energies (12 atoms, 245 k-points, bands at 95 k-points): 10 s on 16 vCPUs (AMD EPYC).", "Together these used 33 vCPU-minutes."]}}